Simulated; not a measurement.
{"formula": "NH4Gd(C2O4)2·H2O", "space_group": "P2/c", "property": "lattice thermal conductivity", "of": {"temperature_K": 300}, "method": {"name": "the phonons' Boltzmann equation with three-phonon, four-phonon and isotope scattering but none by spins, and wave-like tunnelling between branches, on forces from r²SCAN+rVV10", "program": "The DFT code, phono3py 4.13 and FourPhonon 1.3, with our own scripts for the force constants", "known_error": "In our tests near 300 K, some in PBEsol, crystals that were too anharmonic for this method or had imaginary modes came out at 0.3 to 4 times the measured value."}, "notes": ["The crystal is taken as perfectly ordered, and any mixing of its elements on one kind of site, as in a solid solution, would usually lower the conductivity, and greatly if their masses differ widely.", "The forces are those of the ferromagnetic state that was calculated, at 0 K. Heat that the spins carry is left out, and so is their scattering of phonons. That scattering would lower the lattice's part, above all where the spins are disordered. In our test at 300 K, MnF₂, MnO and MnTe, and NiO and Fe₂O₃ with a U, came out at 0.7 to 1.4 times their measured conductivities, but Cr₂O₃ at 3.4 times.", "An element's sites are numbered in the order in which the structure lists them.", "Wavevectors q are in the reciprocal axes of the conventional cell.", "The remaining notes are on the crystal's structure and ground state.", "The gap in r²SCAN+rVV10 is typically 20 to 30% too narrow, by our tests.", "r²SCAN+rVV10 can choose the wrong magnetic order, or give one to a crystal that really has none."], "caution": "Some of these results are doubtful; see the notes after them.", "structure": {"cell": {"a": 8.024, "b": 6.019, "c": 12.01, "beta": 131.31}, "sites": [["N", "2e", 0, 0.01, 0.25], ["H", "4g", 0.047, 0.0867, 0.7037], ["H", "4g", 0.1324, 0.1077, 0.3328], ["H", "4g", 0.3891, 0.1114, 0.1669], ["Gd", "2f", 0.5, 0.6269, 0.25], ["C", "4g", 0.0332, 0.3878, 0.9868], ["C", "4g", 0.4164, 0.4056, 0.4507], ["O", "2f", 0.5, 1.0152, 0.25], ["O", "4g", 0.1195, 0.2549, 0.6046], ["O", "4g", 0.2356, 0.3558, 0.0584], ["O", "4g", 0.3233, 0.4084, 0.3167], ["O", "4g", 0.3848, 0.2631, 0.5117]], "relaxed_in": "r²SCAN+rVV10", "starting_structure": "a calculated one from the Materials Project"}, "values": {"conductivity_W_per_m_K": null}, "ground_state": {"method": "r²SCAN+rVV10", "program": "dft", "energy_above_hull_meV_per_atom": 41, "magnetic_order": "ferromagnetic", "kind_of_order_is_decided_in_this_method": false}, "notes_on_the_results": {"notes": ["The conductivity isn't settled, since the calculation gives its phonons a mean width of 22.8% of their frequencies, counting none as over 100%, which is too wide for the method, whose limit is 8%. That width may be the method's error, since the crystal has stiff bonds, with phonons up to 3560 cm⁻¹, and where such bonds swing, as in a molecular ion, this method can overstate four-phonon scattering. Without four-phonon scattering, whose calculated rates are unsure once they are so high, the mean width would be 4.5%. The fitted force constants give no imaginary phonon.", "Much of the heat would pass by tunnelling between modes, which this method overestimates in a crystal of weakly bound layers, chains or molecules. The solution itself came to 1.20 W/(m K), as a mean over directions. That and the figures below may be far off, and count as no values. In our tests, crystals that were too anharmonic mostly came out at 0.4 to 0.9 times their measured conductivities, but CuI at 4 times. The force constants were fitted to the forces in 70 randomly displaced supercells, with Born charges found by perturbation theory with PBEsol, on the crystal as relaxed in that.", "By direction, the solution came to 1.07 W/(m K) along a, 1.15 along b and 1.12 along c, and its principal values are 1.02, 1.15 and 1.43. The lowest lies 20° from a. The lowest isn't settled, since much of it is tunnelling between modes, which this method overestimates across weakly bound layers or chains.", "The heat capacity is 2.06 MJ/(m³ K). In displacements as large as classical thermal motion's, the cubic forces are 14% of the harmonic ones. The strongest bonds set that figure, which says little of a loosely held atom. Over all the modes, most of which carry little heat, the phonons' widths are on average 22.8% of their frequencies, and would be 4.5% without four-phonon scattering. Four-phonon collisions make 56% of the scattering of those that carry the heat.", "Half of the heat is carried by phonons below 45 cm⁻¹, and nine tenths below 203, in a spectrum that reaches 3560 and whose widest gap runs from 1766 to 3199. Half is carried by free paths of over 2.4 nm, in modes that hold 0.73% of the heat capacity. Half is carried by phonons that are faster than 2.0 km/s, and half by those that live longer than 0.99 ps. These medians follow whichever modes still carry the heat, so more scattering can raise them.", "By frequency, in steps of 50 cm⁻¹ from zero, the shares of the heat are 55, 23, 6, 6, 4 and 4%, with 2% above 300. By branch, counted from the lowest at each wavevector, the first 6 carry 11, 32, 20, 3, 1 and 2%, and the other 120 together 31%.", "These are the 8 modes with the largest shares of the heat on this mesh of 105 wavevectors, each with its number of equivalent wavevectors, its frequency, speed and lifetime, and their joint share: branch 3 at q = (0, 1/7, 0), ×2, 33 cm⁻¹, 3.9 km/s, 6.9 ps, 12.8%; branch 2 at q = (1/5, 0, −1/3), ×2, 19 cm⁻¹, 4.4 km/s, 3.4 ps, 10.2%; branch 2 at q = (1/5, 1/7, 0), ×4, 34 cm⁻¹, 2.3 km/s, 3.8 ps, 5.5%; branch 2 at q = (1/5, 1/7, −1/3), ×4, 35 cm⁻¹, 3.0 km/s, 1.9 ps, 4.4%; branch 2 at q = (0, 1/7, 0), ×2, 20 cm⁻¹, 2.3 km/s, 3.7 ps, 2.4%; branch 1 at q = (0, 1/7, 1/3), ×4, 31 cm⁻¹, 2.0 km/s, 2.1 ps, 2.3%; branch 2 at q = (1/5, 2/7, −1/3), ×4, 48 cm⁻¹, 2.4 km/s, 1.6 ps, 2.0%; branch 3 at q = (1/5, 1/7, −1/3), ×4, 45 cm⁻¹, 2.8 km/s, 0.90 ps, 1.8%. The modes nearest Γ also stand for the longer waves that the mesh misses, so their shares, and those of the lowest frequencies, depend on the mesh. The four-phonon rates are sampled at random, so the lifetime and share of a mode that is scattered mostly that way can be far off.", "It would be 41% higher without four-phonon scattering, the same with one isotope of each element, and the same by relaxation times. Tunnelling between modes gives 82% of it, or 0.99 W/(m K), which is left out of the shares of the heat above. Our own correction for the longest sound waves, which phono3py's mesh samples poorly, gives 3% of the conductivity. In grains of 100 nm, whose walls scatter every phonon, it is 1.19 W/(m K), or 99% as much. That includes 0.99 W/(m K) of tunnelling, which was calculated again with the walls' scattering added to the modes' widths. Of the heat in those grains, tunnelling aside, half is carried below 48 cm⁻¹ and nine tenths below 210, and the lowest three branches carry 61%. Tunnelling isn't calculated again for the mean values without four-phonon scattering and with one isotope of each element, but is held at 0.99 W/(m K).", "By the fitted force constants, the lowest optical mode at Γ is 57 cm⁻¹, with 81% of its kinetic energy on O (29% on O1 and 19% on O5) and 10% on N; and the lowest mode of the waves that double the cell, at q = (1/2, 0, 0), is 25 cm⁻¹, moving the atoms mostly along c, with 49% of its kinetic energy on Gd and 43% on O (13% on O1 and 11% on O4). Under 40 cm⁻¹ the fit can be off by tens of cm⁻¹, and can hide a weak instability. A mode can be low because its atoms are heavy, so these shares needn't show which atom is held most loosely.", "At 300 K its phonons are strongly damped. Heat then also shifts their frequencies, which is left out, and can change the value by a third or more. The widths and the four-phonon share may be too high, and the conductivity too low, since the crystal has stiff bonds, with phonons up to 3560 cm⁻¹, and where such bonds swing, as in a molecular ion, this method can overstate four-phonon scattering. Hydrogen's zero-point motion is large, and its effect on the force constants is left out. In our test, r²SCAN gave LiH 1.5 times its measured conductivity, and NaH 3 times a pressed pellet's.", "A separate calculation of its harmonic spectrum, by frozen waves, found no imaginary mode at its own wavevectors.", "The remaining notes are on the crystal's structure and ground state.", "The magnetic order is undecided, since the lowest states are too close to rank with confidence."]}, "run_times": {"this_property": ["Drawing of randomly displaced supercells: 8 s on 4 vCPUs (AMD EPYC).", "r²SCAN+rVV10 single point, 74 runs (spin-polarised): from 16 s (126 atoms, 2 k-points) to 87 s (210 atoms, 6 k-points) on 16 vCPUs (AMD EPYC), summing to 48 min.", "PBEsol single point (42 atoms, 24 k-points, spin-polarised): 12 s on 16 vCPUs (AMD EPYC).", "PBEsol relaxation, 2 runs (42 atoms, spin-polarised): 21 s (90 k-points, 2 steps) and 23 s (24 k-points, 9 steps) on 16 vCPUs (AMD EPYC).", "PBEsol single point with band energies, 3 runs (42 atoms, 90 k-points, spin-polarised): from 23 s (bands at 20 k-points) to 27 s (bands at 17 k-points) on 16 vCPUs (AMD EPYC), summing to 77 s.", "PBEsol DFPT permittivity and Born charges with their ground state (42 atoms, 24 k-points, further k-points of its own for the field's response, spin-polarised): 54 s on 16 vCPUs (AMD EPYC).", "phono3py and FourPhonon, phonon Boltzmann transport with three-phonon scattering and randomly sampled four-phonon processes, after a fit of force constants to given forces (42 atoms, 105 three-phonon q-points): 19 min on 16 vCPUs (AMD EPYC).", "Together these used 19 vCPU-hours."]}}